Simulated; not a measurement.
{"formula": "BeSnAsP", "space_group": "I2_12_12_1", "property": "point defect", "of": {"defect": "As on P's site"}, "method": {"name": "r²SCAN supercell at one k-point, searched from several starting structures in PBEsol, corrected for its size, and set against HSE06's band edges", "program": "VASP 6.6.1, with our DFT code for the band edges and the permittivity, and pydefect 0.10.1 for the correction"}, "notes": ["Charges from +2 to −2 were calculated, in a supercell of 48 atoms whose images lie 10.3 Å apart. There, at one mean-value k-point, away from Γ, VASP relaxed 15 defect structures with PBEsol, and then, with r²SCAN, the best at each charge that the defect held. A relaxation stops, often at its first step in the second functional, once it is predicted to gain under 4 meV more in the first or 8 meV in the second, and that gain is counted. One that runs out of steps may have up to 50 meV left. The size correction (after Kumagai and Oba) uses a static permittivity of 12.4 to 12.6 by axis.", "An electron that might trap itself beside it wasn't sought. Only the nearest neighbours are listed, so longer bonds may be left out."], "structure": {"cell": {"a": 5.509, "b": 5.508, "c": 11.087}, "sites": [["Be", "4c", 0, 0.25, 0.1321], ["Sn", "4c", 0, 0.25, 0.6268], ["As", "4b", 0.25, 0.443, 0], ["P", "4a", 0.2026, 0, 0.25]], "relaxed_in": "r²SCAN", "starting_structure": "a calculated one from the Open Quantum Materials Database"}, "values": {"host_band_gap_eV": 1.38, "stable_charges": [0], "transition_levels": [], "formation_energy_with_fermi_level_at_valence_band_top_eV": {"0": 0.01}, "formation_energy_with_fermi_level_in_mid_gap_eV": 0.01, "growth_for_these_energies": {"favours_the_defect": "most", "chemical_potentials_from_elements_at_0_K_eV": {"As": -0.15, "P": -0.25}, "in_equilibrium_with": ["the phases into which the crystal would decompose, in its place", "elemental Sn", "solid BeP₂ from the Materials Project", "solid BeSnAs₂ from the Materials Project"]}}, "ground_state": {"method": "r²SCAN", "program": "our DFT code", "energy_above_hull_meV_per_atom": 8, "magnetic_order": "none"}, "notes_on_the_results": {"notes": ["Aligned by the mean electrostatic potential, HSE06's valence-band top lies 0.23 eV below r²SCAN's, and its conduction-band bottom 0.15 eV above r²SCAN's, whose gap is 0.99 eV with the supercell's settings. These values leave out spin–orbit coupling, which narrows the ground state's gap by 0.04 eV. Unless it is said below, a deep level stays put while those edges move, so its depth changes by that edge's shift.", "The defect is neutral at every Fermi level, with no level in the gap.", "At a charge of 0, it has 2 Be at 2.27 Å and 2 Sn at 2.61 Å, where P had 2 Be at 2.20 Å and 2 Sn at 2.54 Å.", "These energies put the crystal 8 meV per atom above its competing phases of other formulas, which is within the functional's error, so it is taken as level with them, which narrows the chemical potentials' range or fixes them.", "The remaining notes are on the crystal's structure and ground state.", "At its size, the gap in r²SCAN is typically 20 to 40% too narrow, by our tests, and can be under half the real one."], "on_the_method": {"known_error": "This sort of defect wasn't checked systematically, but donors' levels deeper than 0.1 eV were 0.4 eV from measured ones on average, and anion vacancies' 0.6 eV; formation energies were 0.5 eV off for Schottky and Frenkel pairs, nearly all in halides, and a like calculation of neutral oxygen vacancies was 0.8 eV off."}}, "run_times": {"this_property": ["Our DFT code, r²SCAN single point (8 atoms, 48 k-points): 8 s on 4 vCPUs (AMD EPYC).", "Our DFT code, HSE06 single point with band energies (8 atoms, 5×5×5 k-mesh, bands at 4 k-points): 99 s on 16 vCPUs (AMD EPYC).", "Our DFT code, r²SCAN single point with band energies (8 atoms, 128 k-points, bands at 4 k-points): 10 s on 4 vCPUs (AMD EPYC).", "Our DFT code, r²SCAN DFPT Γ-point phonons, permittivity and Born charges with their ground state (8 atoms, 128 k-points, 432-point k-mesh for the density and further k-points of its own for the field's response): 3.2 min on 16 vCPUs (AMD EPYC).", "pydefect, finite-size charge corrections, 12 runs: 2 to 3 s each on 4 vCPUs (AMD EPYC), summing to 26 s.", "Its runs, timed or not, include those on the perfect crystal, and any on an element, but not those behind its hull of competing phases."]}}